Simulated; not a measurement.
{"material": "amorphous Ca₀.₆Si₀.₄O₁.₄ on 4H-SiC", "family": "amorphous insulators on GaN and silicon carbide", "design": {"channel": "4H-SiC", "host": "Ca", "guest": "Si", "share": 0.4, "nitrogen": 0}, "what": "one cell of amorphous Ca₀.₆Si₀.₄O₁.₄", "formula": "Ca28O66Si19", "method": "Quenched from the melt with the learned potential PET-MAD, which also gave the vibrations, and relaxed with its cell in r²SCAN (our DFT code). The gap with vibrations is from one snapshot, so its difference from the gap at rest is noisy. A gap is at Γ. It passes over one filled level for every 20 anions, and up to as many empty ones that are spread over fewer than ten atoms. The optical permittivity is from r²SCAN in VASP.", "check_against_measurements": {"summary": "Barriers for holes were compared with 18 photoemission values from three groups, mostly of simple oxides on GaN. A change of insulator within one group's values was 0.63 eV off, against 1.03 eV for predicting no change, but among the metal oxides alone it was hardly better than predicting no change. Barriers for electrons failed the same check (1.6 eV off, no better than no change), and oxynitrides, the interface's own dipole and the other properties are unchecked.", "properties": {"barrier for holes": {"bar": "missed, with an error in a change of 0.63 eV, where 0.5 was allowed and predicting no change gives 1.03", "least_change_taken_as_resolved": "0.65 eV"}}, "failed": {"barrier for electrons": "an error in a change of 1.63 eV, against a bar of 0.50 and 1.60 for predicting no change"}}, "known_limit": "Against 12 measured cases on GaN and SiC, ten of this method's conduction edges were within about 0.8 eV, as often high as low. MgO's was about 3 eV too low, and that of an oxide of Al and Ti 1.5 eV too high. So a change in the barrier for electrons between insulators was no better than predicting none.", "caveats": ["By our own rule, a cell is partly crystallised if its cations' strongest Bragg peak is over half a perfect crystal's. Glassy ones have 0.15 to 0.4 of it, and some lie between.", "The hybrid's gaps of these glasses can miss those of real films by about 2 eV either way. Silica's is 9.9 eV against a measured 8.9 (Afanas'ev and Stesmans, 2000), and MgO's barriers on GaN are 2.3 eV for holes and 0.1 for electrons, against a measured 1.2 and 2.8 (Supardan and colleagues, 2019)."], "quench_ps": 14.1, "partly_crystallised": false, "density_g_cm3": 2.686, "optical_permittivity_zz": 2.656, "gap_ev": {"r2scan": 3.579, "hse06": 4.55, "dielectric_dependent_pbe0": 6.37, "dielectric_dependent_pbe0_with_vibrations": 5.907}, "cations": {"Ca": {"anions_around": 5.786, "median_bond_angstrom": 2.359}, "Si": {"anions_around": 4.0, "median_bond_angstrom": 1.631}}, "largest_force_left_ev_angstrom": 0.054, "structure_from_learned_potential": {"lattice_angstrom": [[11.931, 0.0, 0.0], [0.0, 11.931, 0.0], [0.0, 0.0, 11.931]], "sites_fractional": [["Ca", 0.6637, 0.1792, 0.7716], ["O", 0.1045, 0.0237, 0.0345], ["O", 0.7341, 0.7889, 0.8045], ["O", 0.3412, 0.2673, 0.8553], ["O", 0.3715, 0.2144, 0.1143], ["Ca", 0.2288, 0.2624, 0.228], ["Ca", 0.7751, 0.3084, 0.0388], ["O", 0.8521, 0.5093, 0.314], ["O", 0.764, 0.198, 0.4749], ["O", 0.734, 0.7787, 0.5863], ["O", 0.4982, 0.7231, 0.1531], ["Ca", 0.1529, 0.1267, 0.4701], ["Si", 0.9035, 0.2695, 0.7991], ["O", 0.7131, 0.9695, 0.3858], ["O", 0.1416, 0.3331, 0.0318], ["O", 0.9529, 0.1737, 0.88], ["Si", 0.9408, 0.7859, 0.2813], ["Si", 0.0849, 0.7964, 0.8914], ["O", 0.2629, 0.0438, 0.5999], ["Ca", 0.8794, 0.9418, 0.4832], ["O", 0.6119, 0.316, 0.6609], ["O", 0.336, 0.7176, 0.8297], ["Ca", 0.1293, 0.9894, 0.2357], ["Ca", 0.7531, 0.1452, 0.2862], ["Si", 0.8993, 0.5848, 0.4195], ["Si", 0.266, 0.3637, 0.5159], ["O", 0.5749, 0.4486, 0.4538], ["O", 0.7071, 0.7394, 0.0162], ["O", 0.2854, 0.6665, 0.1967], ["O", 0.2667, 0.5056, 0.8765], ["O", 0.8498, 0.2089, 0.6822], ["Ca", 0.5799, 0.2598, 0.4781], ["Si", 0.6909, 0.0578, 0.0357], ["O", 0.7339, 0.3307, 0.2386], ["O", 0.2024, 0.335, 0.6346], ["O", 0.9307, 0.3354, 0.5217], ["Ca", 0.5045, 0.7288, 0.7354], ["Ca", 0.8807, 0.6687, 0.0612], ["Si", 0.5847, 0.0115, 0.4028], ["Si", 0.7532, 0.4623, 0.2293], ["O", 0.0395, 0.7131, 0.2214], ["O", 0.4475, 0.8825, 0.6449], ["O", 0.4328, 0.5218, 0.1078], ["Ca", 0.4279, 0.1315, 0.9463], ["Ca", 0.3956, 0.8097, 0.0084], ["O", 0.5422, 0.0487, 0.5314], ["O", 0.8289, 0.7846, 0.2068], ["Ca", 0.6464, 0.8381, 0.2301], ["Ca", 0.0017, 0.1711, 0.0754], ["Ca", 0.0553, 0.4527, 0.6095], ["Si", 0.7541, 0.8633, 0.6927], ["O", 0.0213, 0.5372, 0.4439], ["Ca", 0.9385, 0.9794, 0.8545], ["O", 0.8002, 0.1176, 0.0948], ["O", 0.656, 0.959, 0.6916], ["Si", 0.8803, 0.2102, 0.5431], ["Ca", 0.4944, 0.4541, 0.6277], ["Ca", 0.3396, 0.9144, 0.4656], ["O", 0.1854, 0.8246, 0.9881], ["Ca", 0.0011, 0.3452, 0.3327], ["O", 0.0678, 0.1712, 0.2551], ["O", 0.4453, 0.5902, 0.3276], ["O", 0.4911, 0.085, 0.7444], ["O", 0.6273, 0.6609, 0.442], ["O", 0.7368, 0.9572, 0.9454], ["O", 0.7664, 0.4992, 0.0984], ["O", 0.1236, 0.4493, 0.2154], ["O", 0.6076, 0.9964, 0.1233], ["O", 0.2681, 0.0417, 0.3449], ["O", 0.25, 0.7242, 0.4888], ["O", 0.9444, 0.3424, 0.1314], ["O", 0.8699, 0.9252, 0.6807], ["O", 0.9886, 0.3678, 0.7628], ["O", 0.2034, 0.6033, 0.6799], ["O", 0.5002, 0.9189, 0.3527], ["Ca", 0.3483, 0.1942, 0.6809], ["O", 0.5689, 0.1299, 0.3365], ["Si", 0.2197, 0.9617, 0.0083], ["Si", 0.5268, 0.9904, 0.6561], ["Si", 0.0541, 0.4177, 0.0988], ["O", 0.8148, 0.5719, 0.5299], ["O", 0.3919, 0.3173, 0.5322], ["Si", 0.241, 0.621, 0.8138], ["Si", 0.4122, 0.6241, 0.1968], ["O", 0.3017, 0.9488, 0.1157], ["O", 0.1948, 0.3112, 0.4141], ["O", 0.6298, 0.1554, 0.9616], ["O", 0.9829, 0.9062, 0.327], ["O", 0.5444, 0.8335, 0.9002], ["O", 0.0169, 0.5297, 0.0346], ["O", 0.1209, 0.667, 0.866], ["Ca", 0.1693, 0.6091, 0.3406], ["Ca", 0.4209, 0.0599, 0.2217], ["O", 0.9023, 0.7191, 0.4001], ["O", 0.965, 0.1099, 0.5115], ["Si", 0.5676, 0.5547, 0.3755], ["O", 0.7879, 0.3261, 0.8465], ["Ca", 0.27, 0.9183, 0.7341], ["O", 0.2995, 0.9936, 0.904], ["Ca", 0.1475, 0.6512, 0.077], ["Ca", 0.6065, 0.5912, 0.0667], ["Si", 0.2861, 0.6226, 0.5681], ["Ca", 0.168, 0.3409, 0.8369], ["O", 0.6442, 0.5857, 0.6608], ["O", 0.095, 0.8858, 0.7934], ["O", 0.2598, 0.5029, 0.4974], ["O", 0.6422, 0.5401, 0.2603], ["Ca", 0.3439, 0.3764, 0.013], ["Si", 0.7011, 0.6492, 0.5567], ["O", 0.4113, 0.6205, 0.6142], ["Si", 0.6773, 0.8319, 0.924], ["Ca", 0.7628, 0.4155, 0.6635], ["O", 0.9659, 0.8011, 0.9513]]}, "structure_after_r2scan": {"lattice_angstrom": [[12.131, -0.197, -0.127], [-0.197, 11.693, -0.05], [-0.127, -0.05, 11.825]], "sites_fractional": [["Ca", 0.6675, 0.1798, 0.7724], ["O", 0.137, 0.0467, 0.0343], ["O", 0.761, 0.7902, 0.8191], ["O", 0.3488, 0.2799, 0.8565], ["O", 0.3789, 0.2225, 0.1173], ["Ca", 0.2357, 0.2344, 0.2345], ["Ca", 0.7803, 0.3157, 0.0422], ["O", 0.8492, 0.5275, 0.3076], ["O", 0.7568, 0.2005, 0.4739], ["O", 0.7595, 0.7741, 0.5918], ["O", 0.5058, 0.7344, 0.155], ["Ca", 0.126, 0.0939, 0.445], ["Si", 0.9066, 0.2733, 0.8], ["O", 0.7085, 0.9651, 0.3849], ["O", 0.1388, 0.3355, 0.0329], ["O", 0.9567, 0.1728, 0.8758], ["Si", 0.9595, 0.7986, 0.305], ["Si", 0.0812, 0.8042, 0.8898], ["O", 0.2436, 0.0259, 0.5731], ["Ca", 0.8663, 0.9407, 0.4921], ["O", 0.6199, 0.3179, 0.6644], ["O", 0.3304, 0.7205, 0.8255], ["Ca", 0.1206, 0.975, 0.2138], ["Ca", 0.7434, 0.1468, 0.2841], ["Si", 0.9033, 0.5857, 0.423], ["Si", 0.2611, 0.3425, 0.5238], ["O", 0.5612, 0.4475, 0.4552], ["O", 0.7255, 0.7515, 0.0401], ["O", 0.293, 0.6815, 0.1898], ["O", 0.2547, 0.509, 0.8851], ["O", 0.8464, 0.2176, 0.6814], ["Ca", 0.575, 0.2564, 0.4839], ["Si", 0.6934, 0.0637, 0.0371], ["O", 0.7335, 0.3349, 0.2385], ["O", 0.1965, 0.3202, 0.6418], ["O", 0.9285, 0.3392, 0.5175], ["Ca", 0.4934, 0.73, 0.7279], ["Ca", 0.8882, 0.6723, 0.0871], ["Si", 0.5829, 0.0045, 0.4049], ["Si", 0.7468, 0.4701, 0.2303], ["O", 0.056, 0.7345, 0.2361], ["O", 0.4165, 0.8827, 0.6364], ["O", 0.4339, 0.5339, 0.103], ["Ca", 0.4343, 0.1441, 0.9469], ["Ca", 0.4006, 0.8001, 0.9998], ["O", 0.5562, 0.0365, 0.539], ["O", 0.8506, 0.8058, 0.2268], ["Ca", 0.662, 0.8384, 0.2305], ["Ca", 0.0057, 0.1742, 0.0714], ["Ca", 0.0605, 0.4481, 0.6083], ["Si", 0.7434, 0.8586, 0.7007], ["O", 0.0224, 0.5353, 0.4412], ["Ca", 0.9212, 0.9801, 0.8544], ["O", 0.8077, 0.1216, 0.0908], ["O", 0.6152, 0.8941, 0.6994], ["Si", 0.8729, 0.2142, 0.5419], ["Ca", 0.4931, 0.4422, 0.6375], ["Ca", 0.33, 0.9053, 0.4463], ["O", 0.1968, 0.8482, 0.9641], ["Ca", 0.0091, 0.3337, 0.3345], ["O", 0.0632, 0.1564, 0.2534], ["O", 0.4443, 0.5963, 0.3271], ["O", 0.4972, 0.0786, 0.7446], ["O", 0.6294, 0.6635, 0.4463], ["O", 0.7244, 0.9608, 0.9426], ["O", 0.76, 0.5076, 0.0985], ["O", 0.1337, 0.4423, 0.2263], ["O", 0.6202, 0.0049, 0.1341], ["O", 0.2679, 0.033, 0.3082], ["O", 0.2515, 0.7128, 0.4902], ["O", 0.9501, 0.3443, 0.1367], ["O", 0.8259, 0.9648, 0.6881], ["O", 0.9919, 0.3748, 0.766], ["O", 0.1986, 0.5981, 0.6797], ["O", 0.4956, 0.9119, 0.3524], ["Ca", 0.3258, 0.1677, 0.6946], ["O", 0.5652, 0.1262, 0.342], ["Si", 0.2361, 0.9892, 0.9696], ["Si", 0.5144, 0.9767, 0.6561], ["Si", 0.0616, 0.4206, 0.1075], ["O", 0.8147, 0.567, 0.5281], ["O", 0.3855, 0.3009, 0.5452], ["Si", 0.2336, 0.6217, 0.8156], ["Si", 0.4168, 0.6354, 0.1956], ["O", 0.3536, 0.9792, 0.0396], ["O", 0.1914, 0.2851, 0.4195], ["O", 0.632, 0.1625, 0.9655], ["O", 0.007, 0.9179, 0.3604], ["O", 0.5602, 0.7837, 0.9075], ["O", 0.0257, 0.54, 0.0538], ["O", 0.1177, 0.674, 0.8634], ["Ca", 0.1752, 0.6023, 0.3386], ["Ca", 0.4319, 0.0569, 0.2088], ["O", 0.9168, 0.7242, 0.4167], ["O", 0.9526, 0.1117, 0.5118], ["Si", 0.563, 0.5561, 0.3774], ["O", 0.7961, 0.3281, 0.8519], ["Ca", 0.2363, 0.8995, 0.7041], ["O", 0.2665, 0.0344, 0.8453], ["Ca", 0.1469, 0.6762, 0.0765], ["Ca", 0.6041, 0.6024, 0.0565], ["Si", 0.2834, 0.6084, 0.5699], ["Ca", 0.1691, 0.3345, 0.839], ["O", 0.6476, 0.5874, 0.6635], ["O", 0.0633, 0.8829, 0.7827], ["O", 0.2524, 0.4857, 0.5002], ["O", 0.6366, 0.5418, 0.2627], ["Ca", 0.3373, 0.3841, 0.0214], ["Si", 0.7072, 0.6466, 0.5586], ["O", 0.4061, 0.6046, 0.6187], ["Si", 0.6881, 0.8223, 0.9321], ["Ca", 0.7691, 0.4206, 0.669], ["O", 0.9834, 0.8043, 0.9775]]}, "run_times": ["r²SCAN and HSE06 on the channel's crystal in our DFT code (8 atoms): 8 s on 16 vCPUs (Intel Xeon).", "melt, quench and vibrations of the glass with PET-MAD, 6 runs (113 atoms): 1,828 to 2,548 s each on 4 vCPUs (AMD EPYC).", "r²SCAN relaxation of the glass in our DFT code, 6 runs (113 atoms): 233 to 663 s each on 16 vCPUs (AMD EPYC, Intel Xeon).", "levels of the glass in our DFT code, once with HSE06 and twice with dielectric-dependent PBE0, 6 runs (113 atoms): 206 to 513 s each on 16 vCPUs (AMD EPYC, Intel Xeon).", "melt and quench of the insulator on the channel with PET-MAD, 10 runs (288 atoms): 1,222 to 1,606 s each on 16 vCPUs (AMD EPYC).", "r²SCAN relaxation of the stack in our DFT code, 10 runs (384 atoms): 162 to 609 s each on 16 vCPUs (AMD EPYC, Intel Xeon)."]}